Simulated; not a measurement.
{"formula": "Ba6Ag5Au", "space_group": "Cmmm", "property": "plasma frequency and Fermi velocity", "method": {"name": "r²SCAN", "program": "The DFT code and BoltzTraP2 26.3.1", "known_error": "In our tests on 28 metals, its plasma frequencies missed the measured ones by 13% in the median and were mostly too high, most of all in the magnets Fe and FeSn, at 1.7 and 2.6 times the measured."}, "notes": ["BoltzTraP2 interpolated the bands from 4416 irreducible k-points. The sums over the Fermi surface are at 300 K, without spin–orbit coupling. The plasma frequency is Drude's, unscreened. All electrons are taken to have one mean free path λ, which isn't calculated. Correlations that make electrons heavier are left out."], "structure": {"cell": {"a": 5.739, "b": 17.273, "c": 8.118}, "sites": [["Ba", "4k", 0, 0, 0.2566], ["Ba", "8n", 0, 0.3363, 0.2518], ["Ag", "2b", 0.5, 0, 0], ["Ag", "4i", 0, 0.1664, 0], ["Ag", "4j", 0, 0.1716, 0.5], ["Au", "2c", 0.5, 0, 0.5]], "relaxed_in": "r²SCAN", "starting_structure": "a calculated one from the Alexandria database"}, "values": {"plasma_frequency_eV": 4.38, "rms_fermi_velocity_1e5_m_per_s": 5.2, "resistivity_times_mean_free_path_1e-16_ohm_m2": 14.1, "lowest_plasma_frequency_eV": 4.3, "highest_plasma_frequency_eV": 4.47, "resistivity_times_mean_free_path_along_best_axis_1e-16_ohm_m2": 13.6, "resistivity_times_mean_free_path_along_worst_axis_1e-16_ohm_m2": 14.7}, "ground_state": {"method": "r²SCAN", "program": "dft", "energy_above_hull_meV_per_atom": 37, "magnetic_order": "none"}, "notes_on_the_results": {"notes": ["The plasma frequency is 4.47 eV along c, 4.37 along a and 4.30 along b, with a root mean square of 4.38. On their own k-mesh, these sums have 0.91 states per eV and atom at the Fermi level.", "The resistivity times λ is 13.6 × 10⁻¹⁶ Ω m² along c, 14.0 along a and 14.7 along b, with a harmonic mean of 14.1."]}, "run_times": {"this_property": ["r²SCAN single point with band energies, 16 runs (12 atoms, 144 k-points): from 12 s (bands at 45 k-points) to 66 s (bands at 883 k-points) on 16 vCPUs (AMD EPYC), summing to 11 min.", "BoltzTraP2, band interpolation and Boltzmann transport, 5 runs (12 atoms, 8 bands): from 4 s (45 irreducible k-points) to 15 s (1,632 irreducible k-points) on 4 vCPUs (Intel Xeon), summing to 33 s.", "BoltzTraP2, band interpolation and Boltzmann transport (12 atoms, 8 bands, 4,416 irreducible k-points): 97 s on 32 vCPUs (AMD EPYC).", "Together these used 4.0 vCPU-hours."]}}